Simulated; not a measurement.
{"formula": "Ti5Ga2Ge", "space_group": "I4/mcm", "property": "Bader charges", "method": {"name": "r²SCAN, with Bader's analysis of the density", "program": "our DFT code", "known_error": "In our tests on over 100 crystals, our DFT code's and VASP's mean charges of an element differed by 0.01 e in the median, and by about 0.3 e at most, in perchlorates, where our DFT code's match a calculation with all the electrons."}, "notes": ["Sites are numbered by element in the order of the structure's list, and are given only where an element's atoms differ by 0.05 e or more.", "A Bader charge is not an oxidation state: in a salt it's usually smaller, and in an alloy it also counts how the atoms share the space.", "Our own script averages the atoms' charges, and gives any maximum of the density on a bond between two like atoms of a non-metal or metalloid to those atoms.", "Electrons between the atoms, as in an electride, count as an atom's unless the density has a maximum there.", "The remaining notes are on the crystal's structure and ground state.", "r²SCAN can give a metal moments that are too large, or that the real one lacks, and can choose the wrong order."], "values": {"mean_charges_e": {"Ti": 1.02, "Ga": -1.55, "Ge": -1.96}, "charges_of_unlike_sites_e": {"Ti1": 1.13, "Ti2": 0.99}, "mean_basin_volumes_Å3": {"Ti": 12.8, "Ga": 21.1, "Ge": 25.1}}, "structure": {"cell": {"a": 6.742, "c": 11.545}, "sites": [["Ti", "4c", 0, 0, 0], ["Ti", "16l", 0.1655, 0.6655, 0.1539], ["Ga", "8h", 0.3678, 0.8678, 0], ["Ge", "4a", 0, 0, 0.25]], "relaxed_in": "r²SCAN", "starting_structure": "a calculated one from the Alexandria database"}, "ground_state": {"method": "r²SCAN", "program": "our DFT code", "energy_above_hull_meV_per_atom": 55, "magnetic_order": "ferromagnetic"}, "run_times": {"this_property": ["Our DFT code, r²SCAN single point with Bader charges (16 atoms, 432 k-points, spin-polarised): 62 s on 16 vCPUs (Intel Xeon)."]}}